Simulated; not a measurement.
{"formula": "NaEuS2", "space_group": "R-3m", "property": "relaxed structure and formation energy", "method": {"name": "r²SCAN", "program": "dft", "known_error": "On compounds other than oxides and halides in our tests, it missed measured formation enthalpies by 0.06 eV per atom and volumes by 1.6% on average. Its competing phases and elements may have used any of our builds. Put on one zero, their energies agreed within 0.13 meV per atom in nine of ten, but about one magnetic run in fifty ended in another state."}, "notes": ["A learned potential took the relaxation's first steps, and DFT finished it. No distortion of lower symmetry was looked for, except any that an order of spins or orbitals brings, so the crystal may be unstable against one.", "The hull is built from a list of measured and predicted phases of these elements, in the same method. Most of those were relaxed by a learned potential and then loosely by DFT, which in a few left the potential's cell as it was.", "The states at the Fermi level are averaged over about 0.1 eV.", "r²SCAN can make the volume of a compound of divalent Eu 5% too small. It also binds trivalent Eu too weakly, by about 0.6 eV for each Eu atom beyond its usual error, in our test against measurement.", "r²SCAN can choose the wrong magnetic order in a metal."], "caution": "Some of these results are doubtful; see the notes after them.", "values": {"formation_energy_eV_per_atom": -1.801, "energy_above_hull_meV_per_atom": 38, "cohesive_energy_eV_per_atom": 4.09, "band_gap_eV": 0.0, "states_at_fermi_level_per_eV_per_atom": 0.63, "unenhanced_sommerfeld_coefficient_mJ_per_K2_per_mol_of_atoms": 1.48, "density_g_per_cm3": 4.17, "volume_Å3_per_atom": 23.81, "magnetic_order": "ferromagnetic", "kind_of_order_is_decided_in_this_method": false, "net_moment_μB_per_formula_unit": 6.0, "dimensions_of_bonding": 3, "is_polar": false, "nearest_neighbours_Å": {"Eu–S": 2.81, "Na–S": 2.95}, "neighbours": {"Na": "6 S at 2.95 Å [NaS₆ octahedron]", "Eu": "6 S at 2.81 Å [EuS₆ octahedron, angles 86 to 94°]", "S": "3 Eu at 2.81 Å and 3 Na at 2.95 Å"}, "lowest_mixture_of_other_formulas": [{"formula": "NaEu2S3", "space_group": "Immm", "share_of_atoms": 0.75, "formation_energy_eV_per_atom": -2.117, "structure_is_by_analogy": true}, {"formula": "Na2S2", "space_group": "P6_3/mmc", "share_of_atoms": 0.25, "formation_energy_eV_per_atom": -1.007, "structure_is_from": "the Materials Project"}], "energy_above_that_mixture_meV_per_atom": 38}, "structure": {"cell": {"a": 4.108, "c": 19.548}, "sites": [["Na", "3a", 0, 0, 0], ["Eu", "3b", 0, 0, 0.5], ["S", "6c", 0, 0, 0.2437]], "relaxed_in": "r²SCAN", "before_relaxation": {"source": "a calculated one from the Materials Project", "space_group": "R-3m", "cell": {"a": 4.116, "c": 19.527}, "sites": [["Na", "3a", 0, 0, 0], ["Eu", "3b", 0, 0, 0.5], ["S", "6c", 0, 0, 0.2445]]}}, "notes_on_the_results": {"notes": ["Through its 6 S, Na shares edges with 6 Na and 6 Eu, and corners with 6 Eu. Through its 6 S, Eu shares edges with 6 Na and 6 Eu, and corners with 6 Na.", "The formation energy is relative to bcc Na, distorted bcc Eu (antiferromagnetic in r²SCAN) and orthorhombic S₈.", "Learned potentials relaxed some other structures of this formula and put them higher, and DFT didn't calculate them, so one may still be lower. The nearest is in space group I4_1/amd, and is estimated to lie about 15 meV per atom higher.", "The relaxed crystal is itself among the listed phases, one from the Materials Project, and the Materials Project or the COD lists a sample in its space group.", "Its Eu has a moment of about 6 μB, which marks it as trivalent, or nearly so. The real trivalent ion has no moment in its ground state, since its orbital moment, which is left out here, cancels its spin. r²SCAN also puts its one empty majority-spin 4f level at or just above the Fermi level, which closes any real gap or makes it far too narrow.", "The magnetic order is undecided, since the lowest states are too close to rank with confidence.", "It has no gap, as the valence and conduction bands overlap, by at least 0.43 eV. r²SCAN puts europium's filled 4f states too high, which often closes a gap, and then makes its magnetic order unreliable. In that functional the crystal's electrons nearly fill whole bands, so the real one may well be a semiconductor."]}, "run_times": {"relaxation_and_ground_state": ["r²SCAN single point, 9 runs (spin-polarised): from 6 s (4 atoms, 196 k-points, light settings) to 14 s (4 atoms, 1,600 k-points, light settings) on 4 vCPUs (AMD EPYC), summing to 75 s.", "r²SCAN single point, 8 runs (spin-polarised): from 6 s (8 atoms, 250 k-points, light settings) to 23 s (16 atoms, 400 k-points, light settings) on 16 vCPUs (AMD EPYC), summing to 88 s.", "r²SCAN relaxation, 3 runs (4 atoms, spin-polarised): from 8 s (500 k-points, 5 steps) to 15 s (2,704 k-points, 3 steps) on 16 vCPUs (AMD EPYC), summing to 36 s.", "r²SCAN single point with band energies, 2 runs (4 atoms, 2,704 k-points, spin-polarised): 9 s (bands at 16 k-points) and 13 s (bands at 213 k-points) on 16 vCPUs (AMD EPYC).", "Together these used 44 vCPU-minutes."]}}